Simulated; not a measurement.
{"formula": "YbYS3", "space_group": "Cmcm", "property": "Bader charges", "method": {"name": "r²SCAN, with Bader's analysis of the density", "program": "our DFT code", "known_error": "In our tests on over 100 crystals, our DFT code's and VASP's mean charges of an element differed by 0.01 e in the median, and by about 0.3 e at most, in perchlorates, where our DFT code's match a calculation with all the electrons."}, "notes": ["A Bader charge is not an oxidation state: in a salt it's usually smaller, and in an alloy it also counts how the atoms share the space.", "Our own script averages the atoms' charges, and gives any maximum of the density on a bond between two like atoms of a non-metal or metalloid to those atoms.", "The values leave out spin–orbit coupling.", "The remaining notes are on the crystal's structure and ground state.", "r²SCAN binds trivalent Yb too weakly, by about 0.6 eV for each Yb atom beyond its usual error, and divalent YbCl₂ by 0.4, in our tests against measurement. It also puts Yb's filled 4f levels too high, which narrows the gap of a compound of divalent Yb or closes it.", "Beside the open 4f shell of trivalent Ce, Eu or Yb, the gap in r²SCAN usually opens at the 4f levels, and was 4 to 8 times too narrow in our tests on five oxides.", "r²SCAN can choose the wrong magnetic order, or give one to a crystal that really has none."], "caution": "The crystal's structure or ground state is in some doubt; see the notes after the results.", "values": {"mean_charges_e": {"Yb": 1.84, "Y": 2.04, "S": -1.29}, "mean_basin_volumes_Å3": {"Yb": 14.2, "Y": 14.7, "S": 27.5}}, "structure": {"cell": {"a": 3.793, "b": 12.473, "c": 9.424}, "sites": [["Yb", "4a", 0, 0, 0], ["Y", "4c", 0, 0.2508, 0.25], ["S", "4c", 0, 0.9057, 0.25], ["S", "8f", 0, 0.3548, 0.571]], "relaxed_in": "r²SCAN", "starting_structure": "a guess, made by putting other elements into another crystal's structure, and relaxing or resizing it with learned potentials"}, "ground_state": {"method": "r²SCAN", "program": "our DFT code", "energy_above_hull_meV_per_atom": 43, "magnetic_order": "antiferromagnetic", "kind_of_order_is_decided_in_this_method": false}, "notes_on_the_results": {"notes": ["The remaining notes are on the crystal's structure and ground state.", "Learned potentials relaxed some other structures of this formula and put them higher, and DFT didn't calculate them, so one may still be lower.", "The magnetic order is undecided, since the states that were compared may fill their orbitals differently."]}, "run_times": {"this_property": ["Our DFT code, r²SCAN single point with Bader charges (20 atoms, 240 k-points, spin-polarised): 91 s on 16 vCPUs (AMD EPYC)."]}}